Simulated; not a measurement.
{"material": "amorphous SiO₂/largely crystalline HfO₂ with an oxide layer of 50% Al and 50% Y", "family": "dipole layers between amorphous silica and largely crystalline hafnia", "design": {"dopant": "Y", "codopant": "Al", "share": 50}, "added_cations_1e14_per_cm2": {"Al": 3.63, "Y": 3.63}, "method": "Learned potentials made this structure. NEP89 quenched the two films, and PET-MAD relaxed them, and then, with every mass set to 25 u, melted the middle of the stack at 5000 K, held it at 3200 K for 4.5 ps, cooled it to 1400 K in 9 ps and then to 100 K, and relaxed it. r²SCAN at 500 eV (PAW, Γ point, dipole correction) then relaxed it for up to 12 steps, towards 0.12 eV/Å. Atoms tagged 0 stayed where the potentials put them, and those tagged 2 moved as one body. The undoped stacks' and crystalline oxides' values were calculated beforehand in the DFT code, with the same PAW files. A threshold shift is the vacuum step of a blank, which is the same stack with a layer of HfO₂, less this stack's.", "check_against_measurements": "This method missed its check: for six elements, differences between mean shifts were 0.32 V off, where 0.25 was allowed and predicting no change gives 0.44. That supports a large change's direction, and not its size. The other quantities are unchecked. Measured with Al alone, in other stacks: +40 mV for each 10¹⁴/cm² (Suarez-Segovia et al., IEEE Electron Device Letters), and +0.12 V for 0.56 nm of its oxide (Zheng et al., IEEE Transactions on Electron Devices, 2022). Measured with Y alone, in other stacks: −0.14 V for 0.1 nm of its oxide, and −0.22 V for 0.7 nm (Zheng et al., IEEE Transactions on Electron Devices, 2022).", "limits": "There is no silicon channel, gate metal or fixed charge, and the layer was put at the interface by hand. The potentials have no explicit long-range electrostatics. PET-MAD's energies favour large dipoles more than r²SCAN's do, so it probably exaggerates differences between layers. The slab's free faces can set its gap. The melt's height is fixed by an assumed volume for each oxide, which the added thickness mostly repeats.", "note": "This is one small glass. Its step scatters from glass to glass by 0.6 to 1.2 V, depending on the layer, so only the mean of many is a prediction. A state's shares are as the DFT code divides it among the atoms, and another division would give other shares.", "zero_of_the_shifts": "The blank only adds HfO₂ to HfO₂, which should shift nothing, yet its vacuum step lies 0.26 ± 0.05 V from that of the stack with no layer, for an unknown cause. So the zero of these shifts is unsure by about that much, and those from the blank were mostly more negative than the measured ones. This layer's mean shift is negative from the blank and positive from the stack with no layer, so the calculation doesn't show which way it moves a threshold.", "threshold_shift_of_all_cells_V": {"mean": -0.181, "standard_error": 0.07, "cells": 128, "mean_from_the_stack_with_no_layer": 0.084}, "r2SCAN": {"vacuum_step_hafnia_less_silica_eV": -1.331, "slab_gap_eV": 3.854, "highest_filled_state_shares": {"Si": 0.0, "O": 0.94, "Hf": 0.03, "Al": 0.01, "Y": 0.02}, "lowest_empty_state_shares": {"Si": 0.0, "O": 0.39, "Hf": 0.61, "Al": 0.0, "Y": 0.0}, "threshold_shift_V": -0.601, "largest_force_left_eV_per_angstrom": 0.12, "dopants": {"Al": {"effective_coordination_number": 4.57, "oxygen_bond_angstrom": 1.825, "share_of_its_oxygens_on_Si": 0.11, "share_of_its_oxygens_on_Hf": 0.84}, "Y": {"effective_coordination_number": 5.3, "oxygen_bond_angstrom": 2.288, "share_of_its_oxygens_on_Si": 0.16, "share_of_its_oxygens_on_Hf": 0.79}}, "Si_O_Si_bridges": 45, "oxygens_on_one_Si": 6, "O_O_bonds": 0}, "structure_from_the_learned_potentials": {"cell_angstrom": [10.5, 10.5, 28.0], "elements": "Si O O O O Si Si O O O Si O Si O O Si Si O Si Si O O O O O O O Si O O Si O O O O O O O Si O Si Si O O Si O Si O O O O Si O O O O Si O O O Si O O Si O O Si O O Si Si Si O Hf Hf O O O O O O O O Hf O Hf O O O O O Hf O Hf O Hf O O O O O Hf Hf O O Hf Hf O O O O O Hf Hf O O O O Hf Hf O O O O Hf Hf O O O O Hf Hf O O Hf Hf O Hf Hf O O O Hf O O Al Al O Y O Y Al O O O Al O O O Y Y O O O", "tags": "00000101101101110010101010110010110000110110010101101101111000011010010022122212111111222121212112212111221211122211112212211211122222211221221111111111111111111111", "positions_angstrom": [[2.89, 8.423, 5.588], [7.888, 6.806, 5.936], [8.286, 2.009, 6.914], [9.665, 8.575, 5.44], [4.387, 8.602, 5.012], [9.925, 4.169, 12.084], [6.776, 9.222, 8.469], [4.062, 3.037, 9.731], [8.814, 7.771, 13.272], [8.072, 8.752, 7.605], [0.88, 9.722, 12.256], [7.343, 5.434, 10.402], [1.938, 3.24, 6.654], [7.265, 0.15, 9.021], [6.777, 5.357, 13.173], [8.857, 5.61, 9.777], [1.843, 8.073, 8.129], [3.144, 2.26, 6.175], [9.778, 7.156, 12.136], [1.388, 6.0, 6.129], [6.328, 2.05, 10.367], [4.971, 0.527, 5.422], [2.511, 9.568, 12.14], [1.742, 9.541, 5.23], [8.544, 3.572, 12.574], [8.966, 5.626, 8.124], [9.801, 4.445, 10.438], [6.407, 5.82, 11.656], [0.643, 9.047, 7.587], [0.4, 2.81, 6.35], [0.003, 1.28, 10.043], [2.182, 4.626, 5.892], [4.561, 9.003, 10.966], [4.949, 5.3, 11.23], [7.006, 9.18, 5.177], [5.868, 2.868, 5.867], [1.496, 6.551, 7.661], [10.315, 5.756, 5.832], [3.063, 8.412, 11.115], [6.524, 8.185, 9.647], [8.16, 8.385, 6.011], [7.443, 0.867, 10.457], [8.942, 1.49, 10.593], [10.125, 0.452, 5.96], [8.85, 5.644, 6.5], [1.363, 2.194, 10.291], [0.329, 9.528, 6.05], [2.272, 8.275, 9.684], [4.987, 1.571, 7.926], [0.659, 3.299, 12.576], [3.072, 6.951, 11.827], [9.874, 1.693, 6.932], [0.365, 10.44, 10.89], [6.985, 10.111, 11.463], [2.157, 7.042, 5.152], [9.316, 6.982, 10.569], [6.136, 8.763, 11.117], [2.397, 4.642, 10.686], [0.526, 8.145, 12.079], [5.635, 9.435, 7.342], [4.702, 1.822, 6.333], [6.578, 3.609, 8.228], [3.113, 8.473, 7.204], [3.406, 5.367, 11.729], [0.516, 10.255, 13.719], [1.97, 3.516, 8.239], [2.443, 3.303, 9.751], [10.328, 1.296, 8.416], [8.047, 4.34, 6.036], [5.5, 2.613, 9.076], [7.188, 3.207, 6.758], [5.518, 9.542, 5.729], [3.308, 2.206, 21.16], [10.307, 0.736, 22.553], [3.784, 4.974, 15.319], [6.803, 2.206, 21.165], [5.052, 4.694, 22.93], [5.058, 7.135, 22.981], [1.745, 4.33, 15.102], [5.059, 9.943, 22.926], [9.665, 8.936, 17.319], [10.315, 3.585, 17.345], [0.053, 1.027, 17.096], [3.273, 10.236, 18.762], [3.019, 6.746, 18.594], [10.132, 4.928, 18.834], [10.304, 4.734, 20.973], [10.302, 7.457, 21.168], [10.312, 9.985, 20.969], [8.093, 0.568, 15.8], [1.56, 9.94, 22.924], [7.164, 3.363, 14.001], [3.304, 4.735, 20.974], [3.521, 4.902, 18.87], [10.305, 2.209, 21.167], [6.816, 4.435, 18.832], [4.939, 8.87, 19.328], [3.305, 7.455, 21.17], [8.553, 4.694, 22.929], [8.341, 5.975, 18.439], [6.809, 7.453, 21.162], [1.503, 2.38, 17.715], [7.069, 7.183, 14.413], [0.501, 6.352, 17.709], [1.559, 1.882, 22.976], [3.308, 0.736, 22.551], [4.925, 2.166, 16.825], [8.551, 7.138, 22.988], [6.772, 9.085, 14.469], [1.573, 1.0, 19.16], [8.624, 3.551, 19.351], [3.311, 9.98, 20.97], [6.806, 5.987, 22.557], [8.554, 3.324, 21.455], [3.0, 1.167, 17.043], [6.842, 8.509, 17.479], [3.412, 3.722, 17.137], [1.613, 3.848, 19.23], [6.804, 0.738, 22.556], [8.555, 8.574, 21.453], [8.44, 3.376, 15.437], [1.553, 4.69, 22.929], [8.559, 9.946, 22.921], [5.317, 3.536, 15.257], [8.698, 2.106, 16.982], [1.554, 8.571, 21.453], [1.461, 8.884, 19.046], [3.146, 9.051, 17.108], [8.383, 0.746, 18.634], [5.053, 1.887, 22.983], [5.054, 3.326, 21.455], [5.058, 8.572, 21.454], [1.549, 7.132, 22.982], [6.806, 9.983, 20.972], [10.3, 5.986, 22.558], [6.766, 9.978, 18.871], [5.172, 0.731, 18.397], [1.556, 3.324, 21.453], [3.302, 5.985, 22.56], [2.615, 1.821, 14.238], [8.553, 1.886, 22.982], [6.806, 4.731, 20.974], [10.22, 10.156, 18.777], [5.032, 3.525, 19.411], [3.292, 4.611, 13.179], [1.839, 7.674, 17.463], [6.641, 0.3, 14.768], [10.22, 5.691, 12.755], [4.82, 7.556, 17.289], [5.367, 6.478, 15.279], [9.575, 9.273, 15.173], [8.433, 7.661, 17.702], [5.066, 0.598, 15.554], [2.838, 6.479, 16.159], [6.751, 1.543, 13.569], [1.957, 3.301, 13.689], [8.544, 7.083, 15.828], [5.38, 5.647, 18.124], [6.38, 7.456, 12.071], [2.81, 10.498, 15.104], [0.418, 6.03, 15.526], [8.538, 8.72, 19.405], [0.949, 8.13, 15.697], [6.774, 2.866, 17.51]]}, "structure_after_r2SCAN": {"cell_angstrom": [10.5, 10.5, 28.0], "elements": "Si O O O O Si Si O O O Si O Si O O Si Si O Si Si O O O O O O O Si O O Si O O O O O O O Si O Si Si O O Si O Si O O O O Si O O O O Si O O O Si O O Si O O Si O O Si Si Si O Hf Hf O O O O O O O O Hf O Hf O O O O O Hf O Hf O Hf O O O O O Hf Hf O O Hf Hf O O O O O Hf Hf O O O O Hf Hf O O O O Hf Hf O O O O Hf Hf O O Hf Hf O Hf Hf O O O Hf O O Al Al O Y O Y Al O O O Al O O O Y Y O O O", "tags": "00000101101101110010101010110010110000110110010101101101111000011010010022122212111111222121212112212111221211122211112212211211122222211221221111111111111111111111", "positions_angstrom": [[2.89, 8.423, 5.588], [7.888, 6.806, 5.936], [8.286, 2.009, 6.914], [9.665, 8.575, 5.44], [4.387, 8.602, 5.012], [9.598, 4.128, 12.004], [6.776, 9.222, 8.469], [4.042, 3.035, 9.738], [8.559, 7.82, 13.132], [8.072, 8.752, 7.605], [0.681, 9.661, 12.16], [7.166, 5.489, 10.274], [1.938, 3.24, 6.654], [7.283, 0.149, 9.01], [6.505, 5.386, 13.017], [8.71, 5.624, 9.725], [1.843, 8.073, 8.129], [3.144, 2.26, 6.175], [9.544, 7.156, 12.063], [1.388, 6.0, 6.129], [6.319, 2.058, 10.341], [4.971, 0.527, 5.422], [2.325, 9.537, 12.189], [1.742, 9.541, 5.23], [8.197, 3.551, 12.432], [8.966, 5.626, 8.124], [9.586, 4.429, 10.378], [6.204, 5.864, 11.5], [0.643, 9.047, 7.587], [0.4, 2.81, 6.35], [-0.011, 1.268, 10.028], [2.182, 4.626, 5.892], [4.451, 9.158, 11.029], [4.759, 5.342, 11.053], [7.006, 9.18, 5.177], [5.868, 2.868, 5.867], [1.496, 6.551, 7.661], [10.315, 5.756, 5.832], [2.99, 8.468, 11.129], [6.373, 8.231, 9.633], [8.16, 8.385, 6.011], [7.436, 0.884, 10.441], [8.94, 1.494, 10.597], [10.125, 0.452, 5.96], [8.85, 5.644, 6.5], [1.383, 2.132, 10.29], [0.329, 9.528, 6.05], [2.248, 8.313, 9.681], [4.987, 1.571, 7.926], [0.334, 3.236, 12.425], [2.977, 6.995, 11.807], [9.874, 1.693, 6.932], [0.301, 10.348, 10.749], [6.972, 10.124, 11.432], [2.157, 7.042, 5.152], [9.15, 7.004, 10.488], [6.025, 8.849, 11.097], [2.256, 4.67, 10.571], [0.352, 8.078, 12.044], [5.635, 9.435, 7.342], [4.702, 1.822, 6.333], [6.578, 3.609, 8.228], [3.113, 8.473, 7.204], [3.241, 5.406, 11.616], [0.222, 10.294, 13.548], [1.97, 3.516, 8.239], [2.42, 3.277, 9.74], [10.328, 1.296, 8.416], [8.047, 4.34, 6.036], [5.484, 2.624, 9.069], [7.188, 3.207, 6.758], [5.518, 9.542, 5.729], [2.75, 2.29, 20.813], [9.749, 0.82, 22.206], [3.393, 5.05, 15.123], [6.245, 2.29, 20.818], [4.494, 4.777, 22.583], [4.5, 7.218, 22.634], [1.344, 4.43, 14.81], [4.501, 10.027, 22.579], [9.16, 8.993, 17.035], [9.816, 3.647, 17.012], [-0.466, 1.078, 16.789], [2.756, 10.313, 18.452], [2.551, 6.832, 18.329], [9.588, 4.986, 18.495], [9.746, 4.818, 20.626], [9.744, 7.541, 20.821], [9.754, 10.069, 20.622], [7.617, 0.632, 15.563], [1.002, 10.024, 22.577], [6.689, 3.377, 13.766], [2.747, 4.818, 20.627], [2.952, 4.955, 18.527], [9.747, 2.292, 20.82], [6.256, 4.492, 18.467], [4.425, 8.932, 18.99], [2.747, 7.539, 20.823], [7.995, 4.777, 22.581], [7.795, 6.036, 18.138], [6.252, 7.537, 20.814], [0.994, 2.43, 17.386], [6.668, 7.22, 14.224], [0.018, 6.405, 17.441], [1.001, 1.966, 22.629], [2.75, 0.82, 22.204], [4.391, 2.182, 16.509], [7.993, 7.222, 22.641], [6.425, 9.136, 14.163], [1.035, 1.071, 18.853], [8.072, 3.597, 18.976], [2.753, 10.064, 20.622], [6.248, 6.071, 22.21], [7.996, 3.407, 21.108], [2.489, 1.179, 16.77], [6.332, 8.584, 17.132], [2.858, 3.719, 16.834], [1.07, 3.912, 18.895], [6.246, 0.822, 22.208], [7.997, 8.657, 21.106], [7.889, 3.446, 15.235], [0.995, 4.774, 22.582], [8.001, 10.03, 22.574], [4.878, 3.577, 15.008], [8.185, 2.187, 16.754], [0.997, 8.655, 21.105], [0.942, 8.943, 18.72], [2.664, 9.113, 16.807], [7.875, 0.801, 18.371], [4.495, 1.97, 22.636], [4.496, 3.409, 21.108], [4.5, 8.655, 21.107], [0.991, 7.216, 22.635], [6.248, 10.067, 20.625], [9.743, 6.07, 22.211], [6.238, 10.054, 18.532], [4.637, 0.808, 18.128], [0.998, 3.408, 21.106], [2.744, 6.069, 22.213], [2.307, 1.87, 14.085], [7.995, 1.97, 22.635], [6.248, 4.815, 20.626], [9.709, 10.236, 18.462], [4.476, 3.634, 19.083], [3.054, 4.607, 13.018], [1.353, 7.741, 17.198], [6.194, 0.326, 14.525], [9.886, 5.663, 12.693], [4.316, 7.624, 17.006], [4.907, 6.595, 14.962], [9.132, 9.379, 14.93], [7.917, 7.726, 17.414], [4.626, 0.574, 15.314], [2.374, 6.54, 15.91], [6.296, 1.556, 13.317], [1.654, 3.323, 13.502], [8.11, 7.108, 15.613], [4.796, 5.587, 17.576], [6.182, 7.474, 11.96], [2.35, 10.464, 14.837], [0.017, 6.123, 15.226], [7.978, 8.769, 19.07], [0.511, 8.222, 15.462], [6.224, 2.863, 17.239]]}, "run_times": ["melt and quench of 2 cells with the learned potential PET-MAD, 64 runs (164 atoms): 1,967 to 5,320 s each on 4 vCPUs (AMD EPYC, Intel Xeon).", "r²SCAN relaxation, 128 runs (164 atoms): 101 to 835 s each on 16 vCPUs (AMD EPYC, Intel Xeon).", "HSE06 single point, 4 runs (164 atoms): 487 to 615 s each on 16 vCPUs (AMD EPYC)."]}